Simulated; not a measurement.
{"step": "CNH* → NH* + C*", "face": "RuAl(110)", "about": "Part of a network of reactions for the thermal atomic layer deposition of RuAl on itself. The slab was cut from the crystal at rev-vdW-DF2's lattice (a = 2.993 Å), and is 6.3 Å thick, with its lowest 50% of atoms held and Al and Ru outermost. In rev-vdW-DF2 its surface energy is 42% above that of the lowest face that was tried, (100), at chemical potentials midway between those of the film's equilibria with its two neighbouring solids. In rev-vdW-DF2's tests of this slab with Cl, CO and an adatom, a finer k-mesh than the energies' moved an energy of adsorption by up to 0.007 eV (0.4%), a wider cell (where the site was the same) by 0.01 eV (0.6%), and more held layers by 0.05 eV (2.7%), where the percentages are of those energies' mean size. The clean slab has no moment in rev-vdW-DF2, but r²SCAN+rVV10 has a magnetic state that is 1 meV an atom lower, which isn't used.", "method": "Plane-wave PAW DFT in our DFT code. rev-vdW-DF2 made the structures and vibrations, from starts that learned potentials proposed, and r²SCAN+rVV10, optB88-vdW and RPBE are single points on those structures. optB88-vdW is close kin to rev-vdW-DF2, so their agreement shows little, and RPBE has no dispersion, so it binds large fragments too weakly. A star marks what is adsorbed. Each fragment is alone in its cell on a clean face, where a film that grows is crowded and rough. Energies are electronic, with no zero-point energy unless they say so. The slab is Al32Ru32, with its lowest 32 atoms held, in a cell of 1.01 nm² by 22.5 Å, with a dipole correction. Its k-mesh is 2×2 shifted for structures and 3×3 for energies, which are extrapolated from a Gaussian smearing of 0.2 eV. Each energy had a search for lower electronic states. rev-vdW-DF2's also tested for a magnet, and the other methods have spin only where it found one. Wavenumbers are with the slab held still, so by the reduced mass the stretch of a bond to one of its atoms is too low, by up to about half where that atom is much the lighter. Reactants and products are each at their lowest found, and apart, from runs that aren't among those timed here. Atoms count as bonded within 1.22 times the sum of their covalent radii plus 0.1 Å, and hollows of different stacking aren't told apart.", "search": "The learned potential PET-MAD began 18 scans and 40 guesses with the bonds half made, and refined the lowest, which it also tried at 24 other places. Another learned potential climbed from 32 copies of the lowest tops. DFT tried 1 of the lowest paths, and a lower one may exist. Moves between sites and conformers are taken to be faster than the step. One calculator jumped between all these structures, which is the likely cause of any warning on its trajectory's energy.", "known_errors": ["Against 15 barriers of small molecules on Ru, Rh, Ir and NiAl, derived from measurements (three are those of functionals that match molecular beams, one of them RPBE), the mean absolute error was 0.41 eV (46% of the mean size) in rev-vdW-DF2, 0.50 (55%) in r²SCAN+rVV10, 0.35 (39%) in optB88-vdW and 0.16 (18%) in RPBE. On average rev-vdW-DF2 put the 7 from the gas 0.56 eV (77%) too low, the 5 splittings on the surface 0.29 eV (31%) too low and the 3 recombinations 0.28 eV (22%) too high. In rev-vdW-DF2, 29 differences between them of over 0.2 eV (0.87 on average) were 58% off, and 86% had the right sign. So rev-vdW-DF2 missed our pass mark (0.2 eV and 25%, with differences under 50% off and 85% right in sign). RPBE met it. Trends between faces are barely tested. No measured case had a halogen, a precursor or a large ligand, or was on Mo or a silicide.", "A random 162 steps were searched again on PET-MAD alone, about three times as hard and from another seed. In rev-vdW-DF2 its top was over 0.1 eV lower (about 14% of a typical barrier) in 24, and that much higher in 11. Only 10 of the lower ones were converged saddles that lead to the products, and those were at most 0.5 eV lower.", "As a test of the program alone, VASP made r²SCAN+rVV10 single points on the same structures for 1099 steps of smaller fragments without spin. Its barriers differed from our DFT code's by a mean 0.004 eV (0.6% of their mean size), and by at most 0.03."], "outcome": "The top is a saddle that was converged on DFT's forces, with a negative curvature along its mode. DFT relaxations from its two sides gave the structures before and after it. Those could stop at 0.05 eV/Å, so either may be a shelf and no true minimum.", "top_above_the_reactants_eV": {"rev-vdW-DF2": 0.98, "r²SCAN+rVV10": 0.99, "optB88-vdW": 0.97, "RPBE": 1.17, "range": "0.20 eV, 19% of their mean size (0.02 eV without RPBE)"}, "reaction_energy_eV": {"rev-vdW-DF2": -0.6, "r²SCAN+rVV10": -0.76, "optB88-vdW": -0.6, "RPBE": -0.36, "range": "0.40 eV, 69% of their mean size (0.16 eV without RPBE)", "signs": "agree"}, "rates": {"about": "By transition-state theory, at kT/h over the highest in free energy of the top and the two sides, with no tunnelling, diffusion or count of equivalent paths. Where two fragments meet, a constant is per site, and is to be multiplied by both coverages. The adsorbate's atoms vibrate harmonically on a rigid slab, with imaginary modes and those under 50 cm⁻¹ raised to that, which understates the entropy of what is loosely bound.", "°C": [200, 300, 400], "forward": {"rev-vdW-DF2_zero_point_change_to_the_top_eV": -0.01, "rev-vdW-DF2_prefactor_over_the_top_at_300_°C_per_s": "7.2e+11", "log10_rate_constant_per_s": {"rev-vdW-DF2": [1.6, 3.3, 4.6], "r²SCAN+rVV10": [1.4, 3.2, 4.5], "optB88-vdW": [1.6, 3.4, 4.6], "RPBE": [-0.5, 1.7, 3.2], "range": [2.1, 1.7, 1.4], "range_without_RPBE": [0.2, 0.2, 0.1]}}, "backward": {"rev-vdW-DF2_zero_point_change_to_the_top_eV": -0.01, "rev-vdW-DF2_prefactor_over_the_top_at_300_°C_per_s": "4.4e+12", "log10_rate_constant_per_s": {"rev-vdW-DF2": [-4.0, -1.1, 1.0], "r²SCAN+rVV10": [-5.9, -2.7, -0.4], "optB88-vdW": [-4.0, -1.1, 1.0], "RPBE": [-3.6, -0.7, 1.3], "range": [2.3, 2.0, 1.7], "range_without_RPBE": [1.9, 1.6, 1.4]}}}, "in_rev-vdW-DF2": {"apart": {"CNH*": "C to 2 Ru; N to 1 Ru", "C*": "C to 2 Al and 2 Ru", "NH*": "N to 1 Al and 2 Ru"}, "along_the_path": {"before": {"eV_against_the_top_on_the_structures_mesh": -0.68, "parting_C1–N2_Å": 1.34, "bonded": "C to 1 Al and 2 Ru; N to 1 Al and 1 Ru"}, "top": {"eV_against_the_top_on_the_structures_mesh": 0.0, "parting_C1–N2_Å": 1.81, "bonded": "C to 1 Al and 2 Ru; N to 2 Al and 1 Ru"}, "after": {"eV_against_the_top_on_the_structures_mesh": -1.29, "parting_C1–N2_Å": 2.97, "bonded": "C to 1 Al and 2 Ru; N to 2 Al and 2 Ru"}}, "at_the_top": {"bonds_to_the_slab_Å": {"C1–Ru(s)": [1.89, 1.9], "C1–Al(s)": [2.28], "N2–Al(s)": [1.94, 2.09], "N2–Ru(s)": [2.24]}, "own_bonds_Å": {"C1–N2": 1.81, "N2–H3": 1.02}, "bader_charge_e": -1.54, "bader_charges_e": {"C1": -0.54, "N2": -1.4, "H3": 0.39}, "work_function_eV": {"clean": 4.91, "with_it": 4.76}, "d_band_centre_of_the_bonded_atoms_when_clean_eV": -0.83, "largest_move_of_a_slab_atom_Å": 0.19, "wavenumbers_cm-1": "481i 247 347 462 535 574 786 900 3386", "structure_Å": "C1 0.00 0.00 1.17; N2 -0.44 1.76 1.29; H3 -0.38 1.90 2.30; Al(s) -1.68 1.00 0.00; Ru(s) 1.20 0.92 0.02; Ru(s) -0.62 -1.40 0.06; Al(s) 0.19 3.33 0.07"}}, "run_times": ["a search for a fragment's poses with the learned potential PET-MAD (67 atoms): 160 s on 16 vCPUs (Intel Xeon).", "a search for a step's saddles with the learned potential PET-MAD (67 atoms): 418 s on 16 vCPUs (Intel Xeon).", "rev-vdW-DF2 search for a saddle and its ends in our DFT code, with the learned potential PET-MAD choosing the steps (67 atoms): 256 s on 16 vCPUs (AMD EPYC).", "rev-vdW-DF2 relaxation of a slab in our DFT code (64 atoms): 22 s on 16 vCPUs (AMD EPYC).", "rev-vdW-DF2 single point on a slab in our DFT code, with a search for lower electronic states, 3 runs (64 to 67 atoms): 40 to 566 s each on 16 vCPUs (AMD EPYC, Intel Xeon).", "r²SCAN+rVV10 single point on a slab in our DFT code, with a search for lower electronic states, 2 runs (64 to 67 atoms): 60 to 181 s each on 16 vCPUs (AMD EPYC).", "optB88-vdW single point on a slab in our DFT code, with a search for lower electronic states, 2 runs (64 to 67 atoms): 61 to 68 s each on 16 vCPUs (Intel Xeon).", "RPBE single point on a slab in our DFT code, with a search for lower electronic states, 2 runs (64 to 67 atoms): 22 to 50 s each on 16 vCPUs (Intel Xeon).", "searches for saddles and their ends with a learned potential, and not DFT (67 atoms): 18 s on one shared H100.", "rev-vdW-DF2 force constants of an adsorbate by finite differences in our DFT code (67 atoms): 280 s on 16 vCPUs (AMD EPYC)."]}